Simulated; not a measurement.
{"formula": "Cs4SmTb3Se8", "space_group": "R-3m", "property": "relaxed structure and formation energy", "method": {"name": "r²SCAN+rVV10", "program": "our DFT code"}, "notes": ["A learned potential took the relaxation's first steps, and DFT finished it. No distortion of lower symmetry was looked for, except any that an order of spins or orbitals brings, so the crystal may be unstable against one.", "The hull is built from a list of measured and predicted phases of these elements, in the same method. Most of those were relaxed by a learned potential and then loosely by DFT, which in a few left the potential's cell as it was.", "A label such as Cs1 counts that element's sites, in the structure's order.", "The formation energy is relative to bcc Cs, rhombohedral Sm, hcp Tb (taken without spin, though weak 5d moments would lower that metal by about 20 meV per atom in r²SCAN with 4f frozen) and trigonal Se.", "Our list of phases has no other structure of this formula, so none was compared.", "Sm and Tb are calculated as trivalent, with their 4f electrons held in the core, so those moments and levels are left out. Their PAW files are pslibrary's, regenerated with an added f projector that was set by agreement with VASP.", "Holding 4f in the core leaves false steps in formation energy from one lanthanide to the next. The energy above the hull mostly cancels these steps. A frozen 4f shell overstates the lanthanides' contraction. In our r²SCAN tests against measured cells, insulators' volumes were typically 2% too large with Pr or Nd and 1 to 2% too small with Dy to Tm, against 0.5% too large with Y, La or Lu. Sm's empty 4f level may really lie below the conduction band, and narrow the gap.", "The gap in r²SCAN+rVV10 is usually too narrow, unless a real 4f level lies inside it."], "caution": "Some of these results are doubtful; see the notes after them.", "structure": {"cell": {"a": 8.477, "c": 24.963}, "sites": [["Cs", "3a", 0, 0, 0], ["Cs", "9e", 0.5, 0, 0], ["Sm", "3b", 0, 0, 0.5], ["Tb", "9d", 0.5, 0, 0.5], ["Se", "6c", 0, 0, 0.229], ["Se", "18h", 0.1649, 0.8351, 0.1039]], "relaxed_in": "r²SCAN+rVV10", "before_relaxation": {"source": "a calculated one from the Alexandria database", "space_group": "R-3m", "cell": {"a": 8.604, "c": 25.153}, "sites": [["Cs", "3a", 0, 0, 0], ["Cs", "9e", 0.5, 0, 0], ["Sm", "3b", 0, 0, 0.5], ["Tb", "9d", 0.5, 0, 0.5], ["Se", "6c", 0, 0, 0.2286], ["Se", "18h", 0.1649, 0.8351, 0.1043]]}}, "values": {"formation_energy_eV_per_atom": -2.044, "energy_above_hull_meV_per_atom": 3, "band_gap_eV": 2.07, "density_g_per_cm3": 5.74, "volume_Å3_per_atom": 32.37, "magnetic_order_without_4f_moments": "none", "dimensions_of_bonding": 3, "is_polar": false, "nearest_neighbours_Å": {"Tb–Se": 2.9, "Sm–Se": 2.93, "Cs–Se": 3.55}, "neighbours": {"Cs1": "6 Se at 3.55 Å", "Cs2": "6 Se at 3.57 Å", "Sm": "6 Se at 2.93 Å [SmSe₆ octahedron, angles 86 to 94°]", "Tb": "6 Se at 2.90 Å [TbSe₆ octahedron, angles 86 to 94°]", "Se1": "3 Tb at 2.90 Å and 3 Cs at 3.57 Å", "Se2": "2 Tb at 2.90 Å, 1 Sm at 2.93 Å and 3 Cs (1 at 3.55 and 2 at 3.57 Å)"}, "lowest_mixture_of_other_formulas": [{"formula": "CsTbSe2", "space_group": "P6_3/mmc", "share_of_atoms": 0.75, "formation_energy_eV_per_atom": -2.048, "structure_is_by_analogy": true}, {"formula": "CsSmSe2", "space_group": "R-3m", "share_of_atoms": 0.25, "formation_energy_eV_per_atom": -2.04, "structure_is_by_analogy": true}], "energy_above_that_mixture_meV_per_atom": 3}, "notes_on_the_results": {"notes": ["Through its 6 Se, Sm shares edges with 6 Tb. Through its 6 Se, Tb shares edges with 2 Sm and 4 Tb. That count leaves out Cs.", "No moments survive from a start with parallel spins.", "Whether the band gap is direct is left open, since the calculated cell is nearly 4 copies of a smaller one, whose bands it folds together."], "on_the_method": {"known_error": "On compounds with a large volume per atom in our tests, it missed measured formation enthalpies by 0.06 eV per atom and volumes by 1.7% on average. Its competing phases and elements may have used any of our builds. Put on one zero, their energies agreed within 0.13 meV per atom in nine of ten, but about one magnetic run in fifty ended in another state."}}, "run_times": {"relaxation_and_ground_state": ["The learned potential PET-OMat, first guess at the structure, which DFT may not use (16 atoms): 11 s on 4 vCPUs (AMD EPYC).", "Our DFT code, r²SCAN+rVV10 single point (16 atoms, 25 k-points, spin-polarised): 52 s on 4 vCPUs (Intel Xeon).", "Our DFT code, r²SCAN+rVV10 single point (16 atoms, 108 k-points): 10 s on 16 vCPUs (Intel Xeon).", "Our DFT code, r²SCAN+rVV10 relaxation (16 atoms, 25 k-points, 5 steps): 11 s on 16 vCPUs (Intel Xeon).", "Our DFT code, r²SCAN+rVV10 single point with band energies (16 atoms, 25 k-points, bands at 28 k-points): 10 s on 16 vCPUs (Intel Xeon).", "Our DFT code, r²SCAN+rVV10 single point with band energies (16 atoms, 25 k-points, bands at 3 k-points): 18 s on 4 vCPUs (Intel Xeon).", "Together these used 14 vCPU-minutes."]}}